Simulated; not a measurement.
{"formula": "Ca2MnTa2O8", "space_group": "C2/c", "property": "altermagnetism and spin splitting", "method": {"name": "r²SCAN+U (U = 1.7 eV on Mn)", "program": "dft", "known_error": "Its classing of a given order agreed with a second analysis for all 137 antiferromagnets in our tests, so it is as sure as the calculated order and structure."}, "notes": ["The values leave out spin–orbit coupling.", "The remaining notes are on the crystal's structure and ground state.", "In our tests on oxides of divalent Mn or Ni, the gap in r²SCAN with a U was mostly too narrow, by up to 1.8 eV.", "r²SCAN+U can choose the wrong magnetic order, or give one to a crystal that really has none."], "values": {"is_altermagnet": false, "largest_spin_moment_within_a_sphere_μB": 4.23}, "structure": {"cell": {"a": 18.979, "b": 6.353, "c": 5.442, "beta": 91.67}, "sites": [["Ca", "8f", 0.2093, 0.1742, 0.2446], ["Mn", "4e", 0, 0.1422, 0.25], ["Ta", "8f", 0.1136, 0.3528, 0.7529], ["O", "8f", 0.0586, 0.1519, 0.5898], ["O", "8f", 0.0717, 0.3785, 0.0847], ["O", "8f", 0.1829, 0.438, 0.4954], ["O", "8f", 0.1856, 0.155, 0.8429]], "relaxed_in": "r²SCAN+U (U = 1.7 eV on Mn)", "starting_structure": "a calculated one from the Materials Project"}, "ground_state": {"method": "r²SCAN+U", "program": "dft", "energy_above_hull_meV_per_atom": 78, "magnetic_order": "antiferromagnetic"}, "notes_on_the_results": {"notes": ["In the calculated order, spins are opposed in all of the Mn–Mn pairs at 3.27 Å. The real crystal's pattern can be another.", "It isn't an altermagnet, since a translation takes one spin's atoms to the other's, which makes the two spins' bands the same at every k-point. None of the orders that were searched is one."]}}